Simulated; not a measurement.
{"formula": "Ga2(SO4)(TeO3)(OH)2", "space_group": "P2_1/m", "property": "band gap under pressure", "method": {"name": "r²SCAN+rVV10, from cells of slightly less and more volume with the shape and atoms relaxed, at 0 K", "program": "dft", "known_error": "In our tests of r²SCAN on nine mostly stiff crystals without moments, the gap's dE/d ln V was on average 1.0 eV from the measured one and its dE/dP 7 meV per GPa, though a soft crystal's error per GPa can be many times that."}, "notes": ["Its molecules, chains or layers are only weakly bound to one another, so the modulus, and any slope per GPa, is rough.", "The slopes leave out spin–orbit coupling, which can change them.", "The remaining notes are on the crystal's structure and ground state.", "The gap in r²SCAN+rVV10 is typically 20 to 30% too narrow, by our tests."], "values": {"gap_slope_with_pressure_meV_per_GPa": 92.2, "gap_slope_with_log_volume_eV": -4.8, "least_direct_gap_slope_with_log_volume_eV": -4.69, "hydrostatic_bulk_modulus_GPa": 52.1}, "structure": {"cell": {"a": 5.004, "b": 9.725, "c": 6.938, "beta": 93.86}, "sites": [["Ga", "4f", 0.2422, 0.0771, 0.4438], ["H", "4f", 0.167, -0.0378, 0.7772], ["Te", "2e", 0.8122, 0.25, 0.6955], ["S", "2e", 0.4624, 0.25, 0.0992], ["O", "2e", 0.0722, 0.25, 0.495], ["O", "2e", 0.3887, 0.25, 0.8906], ["O", "2e", 0.7522, 0.25, 0.1382], ["O", "4f", 0.0679, 0.0178, 0.6808], ["O", "4f", 0.3422, 0.1244, 0.1849], ["O", "4f", 0.4031, 0.6103, 0.433]], "relaxed_in": "r²SCAN+rVV10", "starting_structure": "a measured one from the Crystallography Open Database"}, "ground_state": {"method": "r²SCAN+rVV10", "program": "dft", "energy_above_hull_meV_per_atom": 0, "band_gap_eV": 4.96, "band_gap_with_spin_orbit_eV": 4.86, "magnetic_order": "none"}, "notes_on_the_results": {"notes": ["With 2% less and more volume (steps of 0.02 in ln V), and the shape and atoms relaxed, the pressure changes by +1.11 and −0.97 GPa, which is a bulk modulus of 52.1 GPa. Each 1% of volume changes a by 0.17%, b by 0.18% and c by 0.61%, and the angles too.", "The r²SCAN+rVV10 gap changes by +96 meV when squeezed and by −96 meV when stretched, so dE/d ln V is −4.80 eV and dE/dP is 92.2 meV per GPa.", "The least direct gap changes by +90 meV when squeezed and by −97 meV when stretched, so its dE/d ln V is −4.69 eV and its dE/dP is 90.1 meV per GPa."]}, "run_times": {"this_property": ["r²SCAN+rVV10 relaxation in a fixed cell, 9 runs (30 atoms, 120 k-points): from 16 s (1 step) to 53 s (8 steps) on 16 vCPUs (AMD EPYC), summing to 5.2 min.", "r²SCAN+rVV10 single point with band energies, 3 runs (30 atoms, 36 k-points): from 12 s (bands at 51 k-points) to 14 s (bands at 52 k-points) on 16 vCPUs (AMD EPYC), summing to 38 s.", "Together these used 94 vCPU-minutes."]}}